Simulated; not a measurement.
{"formula": "LaYTeSe", "space_group": "R3m", "property": "relaxed structure and formation energy", "method": {"name": "r²SCAN+rVV10", "program": "dft"}, "notes": ["A learned potential took the relaxation's first steps, and DFT finished it. No distortion of lower symmetry was looked for, except any that an order of spins or orbitals brings, so the crystal may be unstable against one.", "The values with spin–orbit coupling rest on a further run, with no atom moved. All the others leave it out.", "The hull is built from a list of measured and predicted phases of these elements, in the same method. Most of those were relaxed by a learned potential and then loosely by DFT, which in a few left the potential's cell as it was.", "In our tests the cohesive energies of 22 transition metals missed by 0.4 eV per atom on average, and a compound carries its elements' errors in proportion.", "The states at the Fermi level are averaged over about 0.1 eV.", "Our list of phases has no other structure of this formula, so none was compared."], "values": {"formation_energy_eV_per_atom": -1.909, "energy_above_hull_meV_per_atom": 45, "cohesive_energy_eV_per_atom": 5.35, "band_gap_eV": 0.0, "states_at_fermi_level_per_eV_per_atom": 0.2, "unenhanced_sommerfeld_coefficient_mJ_per_K2_per_mol_of_atoms": 0.46, "density_g_per_cm3": 6.3, "volume_Å3_per_atom": 28.6, "magnetic_order": "none", "formation_energy_with_spin_orbit_eV_per_atom": -1.905, "band_gap_with_spin_orbit_eV": 0.0, "states_at_fermi_level_with_spin_orbit_per_eV_per_atom": 0.2, "dimensions_of_bonding": 3, "is_polar": true, "nearest_neighbours_Å": {"Y–Se": 2.88, "La–Se": 2.97, "Y–Te": 3.15}, "neighbours": {"La": "3 Se at 2.97 Å and 3 Te at 3.28 Å [LaSe₃Te₃ octahedron, angles 79 to 95°]", "Y": "3 Se at 2.88 Å and 3 Te at 3.15 Å [YSe₃Te₃ trigonal prism]", "Te": "3 Y at 3.15 Å and 3 La at 3.28 Å", "Se": "3 Y at 2.88 Å and 3 La at 2.97 Å"}, "lowest_mixture_of_other_formulas": [{"formula": "Y2TeSe", "space_group": "P6_3/mmc", "share_of_atoms": 0.5, "formation_energy_eV_per_atom": -1.85, "structure_is_by_analogy": true}, {"formula": "LaTe", "space_group": "Fm-3m", "share_of_atoms": 0.25, "formation_energy_eV_per_atom": -1.842, "structure_is_from": "the Materials Project"}, {"formula": "LaSe", "space_group": "Fm-3m", "share_of_atoms": 0.25, "formation_energy_eV_per_atom": -2.274, "structure_is_from": "the Materials Project"}], "energy_above_that_mixture_meV_per_atom": 45}, "structure": {"cell": {"a": 4.185, "c": 22.632}, "sites": [["La", "3a", 0, 0, 0], ["Y", "3a", 0, 0, 0.1873], ["Te", "3a", 0, 0, 0.431], ["Se", "3a", 0, 0, 0.5901]], "relaxed_in": "r²SCAN+rVV10", "before_relaxation": {"source": "a calculated one from the Alexandria database", "space_group": "R3m", "cell": {"a": 4.204, "c": 22.697}, "sites": [["La", "3a", 0, 0, 0], ["Y", "3a", 0, 0, 0.1871], ["Te", "3a", 0, 0, 0.4309], ["Se", "3a", 0, 0, 0.5902]]}}, "notes_on_the_results": {"notes": ["Through its 3 Te and 3 Se, La shares a face with 1 Y, edges with 6 La and 3 Y, and corners with 9 Y. Through its 3 Te and 3 Se, Y shares a face with 1 La, edges with 3 La and 6 Y, and corners with 9 La.", "The formation energy is relative to double hcp La, hcp Y (ferromagnetic in r²SCAN+rVV10, unlike the real metal; the moments lower that metal by about 40 meV per Y atom), trigonal Te and trigonal Se.", "No lower state came from starting with parallel or opposed spins.", "It has no gap, as the valence and conduction bands overlap, by at least 0.46 eV.", "With spin–orbit coupling it has no gap, as the valence and conduction bands overlap by at least 0.45 eV. Without it there is none, as they overlap by at least 0.46 eV. The two overlaps come from different k-points, so a change in them needn't all be the coupling's."], "on_the_method": {"known_error": "On compounds with a large volume per atom in our tests, it missed measured formation enthalpies by 0.06 eV per atom and volumes by 1.7% on average. Its competing phases and elements may have used any of our builds. Put on one zero, their energies agreed within 0.13 meV per atom in nine of ten, but about one magnetic run in fifty ended in another state."}}, "run_times": {"relaxation_and_ground_state": ["The learned potential PET-MAD, first guess at the structure, which DFT may not use (4 atoms): 13 s on 4 vCPUs (AMD EPYC).", "r²SCAN+rVV10 single point, 7 runs: from 6 s (4 atoms, 392 k-points, light settings) to 15 s (8 atoms, 169 k-points, spin-polarised, light settings) on 4 vCPUs (AMD EPYC), summing to 74 s.", "r²SCAN+rVV10 single point, 2 runs (8 atoms, 196 k-points, spin-polarised, light settings): 12 s each on 16 vCPUs (AMD EPYC).", "r²SCAN+rVV10 relaxation (4 atoms, 392 k-points, 5 steps): 15 s on 4 vCPUs (AMD EPYC).", "r²SCAN+rVV10 relaxation (4 atoms, 2,048 k-points, 4 steps): 14 s on 16 vCPUs (AMD EPYC).", "r²SCAN+rVV10 single point with band energies, 2 runs (4 atoms, 400 k-points): 8 s (bands at 11 k-points) and 18 s (bands at 213 k-points) on 4 vCPUs (AMD EPYC).", "r²SCAN+rVV10 single point with band energies (4 atoms, 400 k-points, bands at 663 k-points): 12 s on 16 vCPUs (AMD EPYC).", "r²SCAN+rVV10 single point with density of states (4 atoms, 1,372 k-points): 9 s on 16 vCPUs (AMD EPYC).", "r²SCAN+rVV10+SOC single point with density of states (4 atoms, 1,372 k-points): 23 s on 16 vCPUs (AMD EPYC).", "r²SCAN+rVV10+SOC single point with band energies (4 atoms, 1,372 k-points, bands at 11 k-points): 23 s on 16 vCPUs (AMD EPYC).", "Together these used 37 vCPU-minutes."]}}